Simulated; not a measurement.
{"reaction": "LaF3 → LaF2 + F", "what": "Loss of F from lanthanum trifluoride as a radical, in the gas", "about": "Each species is calculated as one uncharged molecule in vacuum, in its lowest form found, whatever its form in a real solid, liquid or vapour. Molecules are chosen to fill series, and some have never been made.", "series": ["Loss of F from MF3 as a radical, in the gas", "Loss of X from LaX3 as a radical, in the gas", "Loss of F from LaFZ2 as a radical, in the gas", "Loss of F from LaFₙ as a radical, in the gas"], "method": {"program": "The DFT code, in Gaussian basis sets, with all electrons and scalar relativity (X2C).", "structures": "Shapes, conformers and spins were searched with the learned potential OrbMol-v2. The lowest few of each spin were then relaxed in PBE0-D3(BJ), which also gave the harmonic vibrations. That used x2c-TZVPPall on C and H, and the energies' basis on other atoms.", "energies": "Single points on those structures, each with a search for lower electronic states, in x2c-TZVPPall (quadruple zeta from K on) with added diffuse functions, and with no counterpoise correction. Open shells are unrestricted, and so is a singlet where that lowers it. Each species has the spin that is lowest in ωB97M-V, which is the main method. ωB97M(2) is a double hybrid. Its second-order term can fail badly for a partly filled d shell, above all in the first row.", "CCSD(T)": "On restricted Hartree–Fock orbitals, in x2c-TZVPPall, plus MP2's change on going to x2c-QZVPPall with added diffuse functions. Hf to Hg instead have cc-pwCVTZ-PP and cc-pwCVQZ-PP, with core potentials. The valence is correlated, with any shells just under it, and the rest is frozen. It isn't extrapolated to a complete basis.", "thermal_terms": "An ideal gas at 1 bar, of rigid rotors with PBE0-D3(BJ)'s unscaled harmonic vibrations. The entropy of modes under about 100 cm⁻¹ is damped by Grimme's formula. Only one conformer counts, so entropies and free energies of floppy molecules are rough. All the methods share these terms, and the spin–orbit shift.", "charges_and_bond_orders": "Intrinsic charges and spin populations come from the DFT code's own form of intrinsic atomic orbitals, and bond orders are Wiberg–Mayer indices in similar orbitals.", "spin_orbit_coupling": "Its shift is that of self-consistent two-component PBE0, in a triple-zeta basis with spin–orbit core potentials on heavy atoms. A light degenerate radical has its first-order lowering instead, and a free F, Cl or Br atom has its hydride's shift plus that lowering (an atom's from the DFT code's built-in PBE atom)."}, "check_against_measurements": "This reaction counts as unchecked, as the check had too few cases like it. On 30 measured transition metals' bond enthalpies (nearly all to F, Cl or methyl, and none of them to Zr or Hf), ωB97M-V is off by a mean of 18 kJ/mol (4.8%), and passes the marks that were set beforehand.", "check_of_the_search": "Of 139 random reactions that were searched again, with 2.5 times the effort and other random starts, 0 of 263 species and 2 of 32 saddles came out over 4 kJ/mol lower. The largest fall in a barrier was 41 kJ/mol (13%). The reaction enthalpies moved by a mean of 0.1 kJ/mol (0.04%). That leaves out 1 whose repeat hadn't ended.", "products_less_reactants": {"enthalpy_at_298_K_kJ_per_mol": {"ωB97M-V": 655.9, "PBE0-D3(BJ)": 635.7, "r²SCAN-D4": 647.8, "ωB97M(2)": 639.8, "CCSD(T)": 640.9}, "agreement": "The 5 values agree on its sign. They span 20 kJ/mol, or 3% of ωB97M-V's.", "its_parts_kJ_per_mol": {"ωB97M-V electronic energy": 659.5, "spin–orbit shift": -1.6, "PBE0-D3(BJ) zero-point energy": -3.9, "heating to 298 K": 2.0}, "PBE0-D3(BJ)_entropy_at_298_K_J_per_mol_K": 130, "ωB97M-V_Gibbs_energy_at_1_bar_kJ_per_mol": {"298 K": 617, "500 K": 590, "700 K": 563}, "D3(BJ)_dispersion's_part_of_PBE0's_value_kJ_per_mol": 0.8}, "the_broken_bond_in_PBE0-D3(BJ)": {"ligand": "F", "distances_Å": {"La–F": 2.102}, "bond_order": 0.87, "relaxed_force_constant_N_per_m": 248, "ligand's_intrinsic_charge_e": -0.52, "ligand's_Bader_charge_e": -0.76, "electronic_energy_to_part_the_unrelaxed_fragments_kJ_per_mol": 641, "their_relaxation_afterwards_kJ_per_mol": {"the rest": -3, "the ligand": 0}}, "ceilings_on_the_rate": {"method": "A rough ceiling, as no path was searched: the equilibrium constant, times the rate at which the two products would rejoin if every collision of hard spheres 5 Å across did so, and at most kT/h. A barrier to rejoining, a change of spin or the need to line up makes the real rate lower, perhaps by powers of ten. It's the forward rate alone, in the high-pressure limit, so a small molecule at a reactor's pressure can be far slower, and a surface far faster. The rates aren't checked against measurements, and an error of 10 kJ/mol changes one 8-fold at 300 °C. The methods share their entropies, whose error can be tenfold too, and isn't in the spread.", "200 °C": {"log10_of_the_rate_per_s": {"ωB97M-V": -55.6, "PBE0-D3(BJ)": -53.3, "r²SCAN-D4": -54.7, "ωB97M(2)": -53.8, "CCSD(T)": -53.9}, "spread_across_methods_in_powers_of_ten": 2.2, "in_ωB97M-V": {"set_by": "the products' parting", "ΔH_kJ_per_mol": 656, "log10_of_the_prefactor_of_exp(−ΔH/RT)_per_s": 16.8}}, "300 °C": {"log10_of_the_rate_per_s": {"ωB97M-V": -42.9, "PBE0-D3(BJ)": -41.1, "r²SCAN-D4": -42.2, "ωB97M(2)": -41.5, "CCSD(T)": -41.6}, "spread_across_methods_in_powers_of_ten": 1.8, "in_ωB97M-V": {"set_by": "the products' parting", "ΔH_kJ_per_mol": 656, "log10_of_the_prefactor_of_exp(−ΔH/RT)_per_s": 16.8}}, "400 °C": {"log10_of_the_rate_per_s": {"ωB97M-V": -34.1, "PBE0-D3(BJ)": -32.5, "r²SCAN-D4": -33.4, "ωB97M(2)": -32.8, "CCSD(T)": -32.9}, "spread_across_methods_in_powers_of_ten": 1.6, "in_ωB97M-V": {"set_by": "the products' parting", "ΔH_kJ_per_mol": 655, "log10_of_the_prefactor_of_exp(−ΔH/RT)_per_s": 16.8}}}, "species": [{"species": "LaF3", "name": "lanthanum trifluoride", "formula": "F3La", "spin": "singlet", "starts_relaxed": {"by the learned potential": 16, "by DFT, until clearly higher": 3}, "in_PBE0-D3(BJ)": {"bonds_to_the_centre": [{"ligand": "F", "count": 3, "distances_Å": {"La–F": 2.101}, "bond_order": 0.87, "relaxed_force_constant_N_per_m": 248, "ligand's_intrinsic_charge_e": -0.52}], "angles_degrees": {"F–La–F": [115]}, "centre's_charge_e": {"intrinsic": 1.55, "Bader": 2.28}, "dipole_moment_D": 3.73, "highest_filled_level_eV": -9.97, "orbital_gap_eV": 8.17, "zero_point_energy_kJ_per_mol": 11.1, "entropy_at_298_K_J_per_mol_K": 324, "strongest_harmonic_infrared_bands_[cm⁻¹,km/mol]": [[122, 30], [504, 512], [538, 19]], "atoms_Å": "La 0.000 0.000 0.000; F -0.159 -0.435 -2.050; F 1.766 0.985 0.571; F -0.624 -1.537 1.290"}}, {"species": "LaF2", "name": "lanthanum difluoride", "formula": "F2La", "spin": "doublet", "⟨S²⟩_in_ωB97M-V": 0.75, "starts_relaxed": {"by the learned potential": 8, "by DFT, until clearly higher": 3}, "in_PBE0-D3(BJ)": {"bonds_to_the_centre": [{"ligand": "F", "count": 2, "distances_Å": {"La–F": 2.058}, "bond_order": 0.97, "relaxed_force_constant_N_per_m": 284, "ligand's_intrinsic_charge_e": -0.47}], "angles_degrees": {"F–La–F": [111]}, "centre's_charge_e": {"intrinsic": 0.93, "Bader": 1.5}, "centre's_intrinsic_spin_population": 1.0, "dipole_moment_D": 3.08, "highest_filled_level_eV": -4.0, "orbital_gap_eV": 2.23, "zero_point_energy_kJ_per_mol": 7.2, "entropy_at_298_K_J_per_mol_K": 295, "strongest_harmonic_infrared_bands_[cm⁻¹,km/mol]": [[115, 11], [530, 174], [553, 143]], "atoms_Å": "La 0.000 0.000 0.000; F -1.912 -0.615 0.452; F 0.940 -1.335 -1.253"}}, {"species": "F", "name": "fluorine atom", "formula": "F", "smiles": "[F]", "spin": "doublet", "⟨S²⟩_in_ωB97M-V": 0.752}], "run_times": ["search over shapes, conformers and spins, with the learned potential OrbMol-v2, 2 runs (3 to 4 atoms): 16 to 19 s each on 4 vCPUs (AMD EPYC).", "PBE0-D3(BJ) relaxations and vibrations, in the DFT code, 3 runs (1 to 4 atoms): 4 to 371 s each on 4 vCPUs (AMD EPYC).", "single points in four functionals, with PBE0's charges and bond orders, in the DFT code, 3 runs (1 to 4 atoms): 3 to 175 s each on 4 vCPUs (AMD EPYC).", "PBE0 single points without and with spin–orbit coupling, in the DFT code, 3 runs (2 to 4 atoms): 3 to 31 s each on 4 vCPUs (AMD EPYC).", "CCSD(T) in a triple-zeta basis, and MP2 in a quadruple-zeta one, in the DFT code, 2 runs (3 to 4 atoms): 15 to 54 s each on 8 vCPUs (AMD EPYC).", "CCSD(T) in a triple-zeta basis, and MP2 in a quadruple-zeta one, in the DFT code (1 atoms): 4 s on 4 vCPUs (AMD EPYC).", "PBE0-D3(BJ) single points of the two unrelaxed fragments, in the DFT code (3 atoms): 18 s on 4 vCPUs (AMD EPYC)."]}